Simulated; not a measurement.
{"formula": "SnTa2O6", "space_group": "C2/c", "property": "point defect", "of": {"defect": "Ta vacancy"}, "method": {"name": "r²SCAN supercell at one k-point, searched from several starting structures in PBEsol, corrected for its size, and set against HSE06's band edges", "program": "VASP 6.6.1, with our DFT code for the band edges and the permittivity, and pydefect 0.10.1 for the correction", "known_error": "This sort of defect wasn't checked systematically, but donors' levels deeper than 0.1 eV were 0.4 eV from measured ones on average, and anion vacancies' 0.6 eV; formation energies were 0.5 eV off for Schottky and Frenkel pairs, nearly all in halides, and a like calculation of neutral oxygen vacancies was 0.8 eV off."}, "notes": ["Charges from +1 to −5 were calculated, in a supercell of 72 atoms whose images lie 10.4 Å apart. There, at one mean-value k-point, away from Γ, VASP relaxed 66 defect structures with PBEsol, and then, with r²SCAN, the best at each charge that the defect held. A relaxation stops, often at its first step in the second functional, once it is predicted to gain under 4 meV more in the first or 8 meV in the second, and that gain is counted. One that runs out of steps may have up to 50 meV left. The size correction (after Kumagai and Oba) uses a static permittivity of 21 to 123 by axis.", "The remaining notes are on the crystal's structure and ground state.", "The gap in r²SCAN is typically 20 to 30% too narrow, by our tests."], "caution": "Some of these results are doubtful; see the notes after them.", "structure": {"cell": {"a": 17.264, "b": 4.87, "c": 5.556, "beta": 91.38}, "sites": [["Sn", "4e", 0, 0.2289, 0.25], ["Ta", "8f", 0.1699, 0.2434, 0.6635], ["O", "8f", 0.073, 0.08, 0.5945], ["O", "8f", 0.1442, 0.4594, 0.928], ["O", "8f", 0.2188, 0.062, 0.3515]], "relaxed_in": "r²SCAN", "starting_structure": "a calculated one from the Materials Project"}, "values": {"host_band_gap_eV": 3.03, "stable_charges": null, "transition_levels": [{"charges": "-2/-5", "above_valence_band_eV": null, "below_conduction_band_eV": null}], "formation_energy_with_fermi_level_at_valence_band_top_eV": {"-2": null, "-3": 9.62, "-5": 11.59}, "formation_energy_with_fermi_level_in_mid_gap_eV": 4.0, "growth_for_these_energies": {"favours_the_defect": "most", "chemical_potentials_from_elements_at_0_K_eV": {"Ta": -4.44}, "in_equilibrium_with": ["solid SnO₂ from the Materials Project", "solid Ta₂O₅ (structure by analogy)"]}, "opposite_growth": {"chemical_potentials_from_elements_at_0_K_eV": {"Ta": -3.17}, "in_equilibrium_with": ["elemental Sn", "solid Ta₂O₅ (structure by analogy)"], "adds_to_formation_energy_eV": 1.26}}, "ground_state": {"method": "r²SCAN", "program": "our DFT code", "energy_above_hull_meV_per_atom": 0, "magnetic_order": "none"}, "notes_on_the_results": {"notes": ["Aligned by the mean electrostatic potential, HSE06's valence-band top lies 0.29 eV below r²SCAN's, and its conduction-band bottom 0.33 eV above r²SCAN's, whose gap is 2.42 eV with the supercell's settings. These values leave out spin–orbit coupling, which narrows the ground state's gap by 0.05 eV. Unless it is said below, a deep level stays put while those edges move, so its depth changes by that edge's shift.", "The level (−2/−5) isn't settled: at a charge of −2, its hole might trap itself in so polar a crystal, and no distortion that would trap it was calculated. It isn't known whether the defect can turn positive.", "At a charge of −5, its 6 nearest O (at first 1.87 to 2.15 Å away) move about 0.2 Å outwards. At a charge of −1, one O atom nearby moves 1.6 Å, and then has 3 Sn at 1.99 to 2.33 Å, while one other O atom moves 1.0 Å away from the site.", "At a charge of −3 it or the atoms near it can rearrange, but the best such structure that was found misses being stable by 0.40 eV where it comes nearest: one O atom nearby moves 1.2 Å away from the site, and then has 1 Ta at 1.90 Å and 1 Sn at 2.09 Å.", "The following capture's numbers are only for information, and aren't settled, since one of its two states is never stable. At a charge of −4 the defect can capture an electron from the conduction-band bottom, which frees 1.86 eV. The atoms then move, by 3.8 amu^½ Å in mass-weighted distance, and give 0.81 eV to phonons, so the emission peaks at 1.05 eV. Of that relaxation, 0.30 eV is the correction for the cell's size, mostly for the ions' polarisation beyond it. The motion and its forces are only those within the cell. By the forces that set off that motion, the phonons' mean energy is 61 meV, and so the Huang–Rhys factor is 13. That makes the band 0.52 eV wide at half its height in the cold, and 0.57 eV at 300 K. The two states' parabolas cross 0.34 eV up, which is the classical barrier to capture without light. Any error in HSE06's gap passes into these energies. This capture is at the level (−4/−5), 1.18 eV above the valence-band top and 1.86 eV below the conduction-band bottom. That isn't among the levels above, since the state at a charge of −4 misses being stable by 0.01 eV where it comes nearest. In that state the hole traps itself. 45% of its orbital is on one Sn, with 17% in all on two O nearby. The Sn's 4 bonds to O, of 1.98 to 2.48 Å, shorten by between 0.04 and 0.24 Å. The Sn moves 0.19 Å relative to those neighbours.", "At a charge of −3 or above, the vacancy's holes can bond the anions around it in many ways. So further starting structures brought those anions together, or moved one towards the empty site. The most promising new structures, if any, were also relaxed in r²SCAN, and count where it finds them clearly lower. A still lower one isn't ruled out. At a charge of −5 the correction for the cell's size is 2.0 eV. It takes the charge as a point, and hasn't been tested here at so high a charge, so what rests on that state is less sure than usual.", "These further numbers aren't settled. States at a charge of 0 and −2 aren't counted, since this method can't put a further, loosely held hole on the same footing as the trapped first one. If they are counted, then by r²SCAN's own states, at +1, 0, −1, −2, −3, −4 and −5, without the trapped one, (0/−1) lies 1.17 eV inside the valence band, (−1/−2) lies 1.10 eV above the valence-band top, (−2/−5) lies 1.21 eV above the valence-band top and the metastable (−2/−3) lies 1.36 eV below the conduction-band bottom. A carrier in a wide orbital is counted from its band edge there, and moves with it from r²SCAN to HSE06. The energy of so spread a hole depends on the cell. At its one k-point, the perfect crystal's highest filled level lies 0.09 eV below the valence-band top.", "With the Fermi level at the valence-band top, Sn on Ta's site and a distant vacancy of Sn together cost 2.3 eV less, so there this vacancy may turn into such a pair. Whether a charge more positive than −2 is stable isn't known, since that turns on an energy that this method can't give.", "These numbers aren't settled, and are only for information. The charges that came out stable are 0, −1 and −5. With the Fermi level at the valence-band top, the formation energy came out at 7.29 eV at a charge of +1, 6.85 eV or less at 0, 6.85 eV at −1 and 9.55 eV or less at −2. A bound isn't a run's energy, but that of the next charge with a weakly bound carrier added. Counted from the valence-band top, the runs put the level (−1/−5) at 1.18 eV.", "With the Fermi level at the valence-band top, the formation energy is 10.41 eV at a charge of −4. By these runs that charge is never stable.", "O₂ is taken as no richer than at 1000 K and 1 bar, and all else is at 0 K. With the Fermi level less than 0.72 eV below the conduction-band bottom its energy is below zero, so it would form until it had pushed the Fermi level back.", "The size correction reaches 2.0 eV, so the energy at a charge of −5 is less sure. Only the nearest neighbours are listed, so longer bonds may be left out. In such a compound of Ta, HSE06's gap may be too wide as well as too narrow, and the levels' depths err with it. The edges' error also passes into the formation energies of charged states, and of those with a shallow or localised carrier.", "The remaining notes are on the crystal's structure and ground state.", "The crystal's relaxation began in space group Cc with 18 atoms in the primitive cell, and ended within 0.03 Å of the higher symmetry of space group C2/c."]}, "run_times": {"this_property": ["Our DFT code, r²SCAN single point (18 atoms, 36 k-points): 8 s on 4 vCPUs (AMD EPYC).", "Our DFT code, HSE06 single point with band energies (18 atoms, 36 k-points, bands at 3 k-points): 67 s on 16 vCPUs (AMD EPYC).", "Our DFT code, r²SCAN single point with band energies (18 atoms, 100 k-points, bands at 4 k-points): 13 s on 4 vCPUs (AMD EPYC).", "Our DFT code, r²SCAN DFPT Γ-point phonons, permittivity and Born charges with their ground state (18 atoms, 72 k-points, further k-points of its own for the field's response): 49 s on 16 vCPUs (AMD EPYC).", "pydefect, finite-size charge corrections, 77 runs: 1 to 5 s each on 4 vCPUs, summing to 3.5 min.", "Its runs, timed or not, include those on the perfect crystal, and any on an element, but not those behind its hull of competing phases."]}}